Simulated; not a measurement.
{"formula": "RbNbB2O6", "space_group": "Pmn2_1", "property": "dielectric response", "method": {"name": "r²SCAN perturbation theory, at 0 K", "program": "dft", "known_error": "In our tests against measurements, in r²SCAN, electronic permittivities under 5, in transition metals' compounds, were typically 10% off (4 crystals), and static ones under 20 were 4% off (85, mostly measured at room temperature)."}, "notes": ["The indices and the reflectance, at normal incidence, hold well below the gap and above the vibrations, and the polarisability is by Clausius and Mossotti's relation. A single permittivity is a mean over directions, and the single index and the reflectance follow from the mean electronic permittivity. The principal indices are listed lowest first, and the birefringence is their spread.", "Tensors have x along a and y in the plane of a and b, and a Born tensor is that of the atom at its site's listed position, with a row for each direction of the field. An element's sites are numbered in the structure's order.", "The listed frequencies are harmonic, at Γ and transverse, with each degenerate set given once. Stability away from Γ wasn't calculated.", "The static permittivity is for a cell that keeps its shape, so it leaves out any part from a piezoelectric strain.", "The remaining notes are on the crystal's structure and ground state.", "In a wide-gap oxide of Ti, V, Nb, Ta, Mo or W, the gap in r²SCAN is typically 0 to 15% below the measured edge of absorption, by our tests."], "caution": "Some of these results are doubtful; see the notes after them.", "values": {"static_permittivity": 10.1, "electronic_permittivity": 3.16, "ionic_permittivity": 6.93, "refractive_index": 1.78, "principal_refractive_indices": [1.755, 1.777, 1.802], "birefringence": 0.047, "reflectance_below_the_gap": 0.078, "electronic_polarisability_Å3_per_formula_unit": 14.1, "static_permittivity_tensor": [[10.6, 0, 0], [0, 9.04, 0], [0, 0, 10.6]], "electronic_permittivity_tensor": [[3.16, 0, 0], [0, 3.08, 0], [0, 0, 3.25]], "born_charges_e": [{"site": "Rb", "mean": 1.26, "tensor": [[1.33, 0, 0], [0, 1.2, 0.11], [0, 0.05, 1.26]]}, {"site": "Nb", "mean": 6.49, "tensor": [[5.92, 0, 0], [0, 7.14, 0.06], [0, 0.01, 6.4]]}, {"site": "B", "mean": 2.58, "tensor": [[3.41, 0.69, 0.79], [0.21, 1.07, 0.56], [0.74, 1.21, 3.25]]}, {"site": "O1", "mean": -1.74, "tensor": [[-2.95, 0, 0], [0, -0.69, -0.14], [0, -0.37, -1.56]]}, {"site": "O2", "mean": -2.48, "tensor": [[-0.97, 0, 0], [0, -5.43, 0.01], [0, 0.06, -1.05]]}, {"site": "O3", "mean": -2.06, "tensor": [[-1.89, -0.28, -1.02], [-0.09, -1.13, -0.47], [-0.96, -0.78, -3.16]]}, {"site": "O4", "mean": -2.28, "tensor": [[-3.18, -0.66, 1.76], [-0.37, -1.05, 0.27], [1.81, 0.56, -2.62]]}], "infrared_active_frequencies_cm-1": [48, 52, 72, 75, 78, 107, 120, 121, 169, 170, 186, 206, 206, 231, 241, 252, 277, 280, 283, 309, 326, 345, 359, 392, 528, 529, 579, 638, 671, 680, 686, 694, 700, 726, 730, 931, 934, 1076, 1197, 1310, 1323, 1352, 1363, 1516], "permittivity_that_each_adds": [0.13, 0.58, 0.16, 0.9, 0.58, 0.03, 0.04, 0.02, 0.01, 0.0, 0.05, 0.0, 0.0, 0.1, 0.02, 0.47, 0.01, 0.01, 0.72, 0.48, 0.22, 0.71, 0.0, 0.0, 0.17, 0.16, 0.03, 0.08, 0.0, 0.56, 0.01, 0.02, 0.0, 0.01, 0.03, 0.0, 0.0, 0.03, 0.23, 0.08, 0.27, 0.0, 0.0, 0.01], "other_optical_frequencies_cm-1": [16, 71, 156, 179, 247, 296, 334, 550, 650, 671, 1065, 1201, 1302], "highest_polar_longitudinal_frequency_cm-1": 1529}, "measured": ["Measured on RbNb(BO3)2 (phase not stated): refractive index 1.757 (at 589 nm, least principal value).", "Measured on RbNb(BO3)2 (phase not stated): refractive index 1.777 (at 589 nm, middle principal value).", "Measured on RbNb(BO3)2 (phase not stated): refractive index 1.802 (at 589 nm, greatest principal value)."], "structure": {"cell": {"a": 7.482, "b": 3.971, "c": 9.471}, "sites": [["Rb", "2a", 0, 0.0467, 0], ["Nb", "2a", 0, 0.3229, 0.3962], ["B", "4b", 0.1652, 0.5172, 0.6837], ["O", "2a", 0, 0.5483, 0.7515], ["O", "2a", 0, 0.8714, 0.3972], ["O", "4b", 0.1811, 0.3862, 0.5525], ["O", "4b", 0.1906, 0.368, 0.2555]], "relaxed_in": "r²SCAN", "starting_structure": "a calculated one from the Materials Cloud three-dimensional crystals database, as copied in the data set Massive Atomic Diversity"}, "ground_state": {"method": "r²SCAN", "program": "dft", "energy_above_hull_meV_per_atom": 0, "magnetic_order": "none"}, "notes_on_the_results": {"notes": ["Of the 6.93 that the ions add to the mean permittivity, 0.90 comes from the vibration at 75 cm⁻¹ (kinetic energy 70% Rb, 15% O and 12% Nb), 0.72 from that at 283 cm⁻¹ (63% O and 33% Nb) and 0.71 from that at 345 cm⁻¹ (83% O and 17% Nb). The lowest vibration that adds 0.1 or more is at 48 cm⁻¹ (95% Rb), and adds 0.13. The polar vibrations' mean frequency, weighted by what each adds and taken over inverse squares, is 107 cm⁻¹.", "The lowest optical vibration's kinetic energy is 55% O, 30% Rb and 11% B, and the highest one's 68% B and 32% O.", "The lowest frequency is too near zero to tell whether the crystal would distort, since for such a vibration a real one under 20 cm⁻¹ can't be told from an imaginary one."]}, "run_times": {"this_property": ["r²SCAN DFPT Γ-point phonons, permittivity and Born charges with their ground state (20 atoms, 36 k-points, further k-points of its own for the field's response): 49 s on 16 vCPUs (AMD EPYC)."]}}